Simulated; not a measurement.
{"formula": "LaIr2SnSb", "space_group": "P4/nmm", "property": "relaxed structure and formation energy", "method": {"name": "r²SCAN", "program": "our DFT code", "known_error": "On compounds other than oxides and halides in our tests, it missed measured formation enthalpies by 0.06 eV per atom and volumes by 1.6% on average. Its competing phases and elements may have used any of our builds. Put on one zero, their energies agreed within 0.13 meV per atom in nine of ten, but about one magnetic run in fifty ended in another state."}, "notes": ["A learned potential took the relaxation's first steps, and DFT finished it. No distortion of lower symmetry was looked for, except any that an order of spins or orbitals brings, so the crystal may be unstable against one.", "The values with spin–orbit coupling rest on a further run, with no atom moved. All the others leave it out. In our tests on six compounds, our DFT code and VASP differed by 0.01 eV per atom on average in the coupling's effect on the formation energy.", "The hull is built from a list of measured and predicted phases of these elements, in the same method. Most of those were relaxed by a learned potential and then loosely by DFT, which in a few left the potential's cell as it was.", "In our tests the cohesive energies of 22 transition metals missed by 0.4 eV per atom on average, and a compound carries its elements' errors in proportion.", "The states at the Fermi level are averaged over about 0.1 eV.", "A label such as Ir1 counts that element's sites, in the structure's order.", "r²SCAN puts grey tin, the reference for Sn, about 0.1 eV per atom too far below white tin, the metal (against the real difference in Mehl et al., arXiv:2010.07168). So a metal's formation energy can be about 0.1 eV too high for each Sn atom, as our fit to measured intermetallics also finds, with a wide scatter. That changes its energy above the hull only where elemental Sn is a competing phase."], "structure": {"origin_choice": 2, "cell": {"a": 4.573, "c": 10.514}, "sites": [["La", "2c", 0.25, 0.25, 0.2498], ["Ir", "2a", 0.75, 0.25, 0], ["Ir", "2c", 0.25, 0.25, 0.6199], ["Sn", "2c", 0.25, 0.25, 0.8689], ["Sb", "2b", 0.75, 0.25, 0.5]], "relaxed_in": "r²SCAN", "before_relaxation": {"source": "a calculated one from the Open Quantum Materials Database", "space_group": "P4/nmm", "origin_choice": 2, "cell": {"a": 4.589, "c": 10.612}, "sites": [["La", "2c", 0.25, 0.25, 0.2504], ["Ir", "2a", 0.75, 0.25, 0], ["Ir", "2c", 0.25, 0.25, 0.6214], ["Sn", "2c", 0.25, 0.25, 0.8682], ["Sb", "2b", 0.75, 0.25, 0.5]]}}, "values": {"formation_energy_eV_per_atom": -0.71, "energy_above_hull_meV_per_atom": 27, "cohesive_energy_eV_per_atom": 5.51, "band_gap_eV": 0.0, "states_at_fermi_level_per_eV_per_atom": 0.38, "unenhanced_sommerfeld_coefficient_mJ_per_K2_per_mol_of_atoms": 0.89, "density_g_per_cm3": 11.54, "volume_Å3_per_atom": 21.99, "magnetic_order": "none", "formation_energy_with_spin_orbit_eV_per_atom": -0.694, "band_gap_with_spin_orbit_eV": 0.0, "states_at_fermi_level_with_spin_orbit_per_eV_per_atom": 0.39, "dimensions_of_bonding": 3, "is_polar": false, "nearest_neighbours_Å": {"Ir–Sb": 2.61, "Ir–Sn": 2.62, "La–Sn": 3.47}, "neighbours": {"La": "4 Sn at 3.47 Å, 8 Ir (4 at 3.48 and 4 at 3.51 Å) and 4 Sb at 3.49 Å [1 more Sn at 4.00 Å]", "Ir1": "4 Sn at 2.67 Å, 4 Ir at 3.23 Å and 4 La at 3.48 Å", "Ir2": "4 Sb at 2.61 Å, 1 Sn at 2.62 Å and 4 La at 3.51 Å", "Sn": "5 Ir (1 at 2.62 and 4 at 2.67 Å) and 4 La at 3.47 Å [1 more La at 4.00 Å]", "Sb": "4 Ir at 2.61 Å, 4 Sb at 3.23 Å and 4 La at 3.49 Å"}, "lowest_mixture_of_other_formulas": [{"formula": "LaIr2Sn2", "space_group": "P4/nmm", "share_of_atoms": 0.5, "formation_energy_eV_per_atom": -0.68, "structure_is_by_analogy": true}, {"formula": "La2Ir3Sb4", "space_group": "Pnma", "share_of_atoms": 0.45, "formation_energy_eV_per_atom": -0.86, "structure_is_from": "the Materials Project"}, {"formula": "Ir", "share_of_atoms": 0.05}], "energy_above_that_mixture_meV_per_atom": 17}, "notes_on_the_results": {"notes": ["The formation energy is relative to double hcp La, fcc Ir, grey Sn and rhombohedral Sb.", "The crystal lies 27 meV per atom above another structure of this formula, one built by analogy with a form of LaRh₂SnSb, in space group P4/nmm too but with its atoms arranged differently. That structure has a formation energy of −0.736 eV per atom and 21.7 Å³ per atom, and is listed with 10 atoms in its primitive cell. On its own mesh of k-points, that structure's gap is zero in r²SCAN.", "No lower state came from starting with parallel spins."]}, "run_times": {"relaxation_and_ground_state": ["The learned potential PET-MAD, first guess at the structure, which DFT may not use (10 atoms): 21 s on 4 vCPUs (AMD EPYC).", "Our DFT code, r²SCAN single point, 5 runs (10 atoms): from 11 s (144 k-points, light settings) to 17 s (384 k-points) on 4 vCPUs, summing to 71 s.", "Our DFT code, r²SCAN relaxation, 2 runs (10 atoms): 12 s (192 k-points, 6 steps) and 14 s (384 k-points, 5 steps) on 16 vCPUs (AMD EPYC).", "Our DFT code, r²SCAN single point with band energies (10 atoms, 196 k-points, bands at 121 k-points): 11 s on 16 vCPUs (AMD EPYC).", "Our DFT code, r²SCAN single point with density of states (10 atoms, 147 k-points, 1,176-point k-mesh for the density of states): 8 s on 16 vCPUs (AMD EPYC).", "Our DFT code, r²SCAN+SOC single point with density of states (10 atoms, 147 k-points, 1,176-point k-mesh for the density of states): 30 s on 16 vCPUs (AMD EPYC).", "Together these used 26 vCPU-minutes."]}}